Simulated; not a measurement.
{"formula": "Sr4GeSi3", "space_group": "Pmm2", "property": "relaxed structure and formation energy", "method": {"name": "r²SCAN", "program": "dft", "known_error": "On alloys and other crystals with few anions or none in our tests, it missed measured formation enthalpies by 0.05 eV per atom and volumes by 1.5% on average. Its competing phases and elements may have used one too. Put on one zero, their energies agreed within 0.13 meV per atom in nine of ten, but about one magnetic run in fifty ended in another state."}, "notes": ["A learned potential took the relaxation's first steps, and DFT finished it. No distortion of lower symmetry was looked for, except any that an order of spins or orbitals brings, so the crystal may be unstable against one.", "The hull is built from a list of measured and predicted phases of these elements, in the same method. Most of those were relaxed by a learned potential and then loosely by DFT, which in a few left the potential's cell as it was.", "The states at the Fermi level are averaged over about 0.1 eV.", "A label such as Sr1 counts that element's sites, in the structure's order.", "Our list of phases has no other structure of this formula, so none was compared."], "structure": {"cell": {"a": 4.09, "b": 4.827, "c": 11.322}, "sites": [["Sr", "1a", 0, 0, 0], ["Sr", "1b", 0, 0.5, 0.4979], ["Sr", "1c", 0.5, 0, 0.2746], ["Sr", "1d", 0.5, 0.5, 0.7749], ["Ge", "1a", 0, 0, 0.7042], ["Si", "1b", 0, 0.5, 0.1999], ["Si", "1c", 0.5, 0, 0.5701], ["Si", "1d", 0.5, 0.5, 0.0731]], "relaxed_in": "r²SCAN", "before_relaxation": {"source": "a guess, made by putting other elements into another crystal's structure, and relaxing or resizing it with learned potentials", "space_group": "Pmm2", "cell": {"a": 4.091, "b": 4.816, "c": 11.375}, "sites": [["Sr", "1a", 0, 0, 0], ["Sr", "1b", 0, 0.5, 0.4979], ["Sr", "1c", 0.5, 0, 0.2745], ["Sr", "1d", 0.5, 0.5, 0.7736], ["Ge", "1a", 0, 0, 0.7054], ["Si", "1b", 0, 0.5, 0.1997], ["Si", "1c", 0.5, 0, 0.5696], ["Si", "1d", 0.5, 0.5, 0.0734]]}}, "values": {"formation_energy_eV_per_atom": -0.587, "energy_above_hull_meV_per_atom": 4, "cohesive_energy_eV_per_atom": 3.72, "band_gap_eV": 0.0, "states_at_fermi_level_per_eV_per_atom": 0.27, "unenhanced_sommerfeld_coefficient_mJ_per_K2_per_mol_of_atoms": 0.64, "density_g_per_cm3": 3.77, "volume_Å3_per_atom": 27.94, "magnetic_order": "none", "dimensions_of_bonding": 3, "is_polar": true, "nearest_neighbours_Å": {"Si–Si": 2.5, "Ge–Si": 2.55, "Sr–Ge": 3.26, "Sr–Si": 3.27}, "neighbours": {"Sr1": "6 Si (4 at 3.27 and 2 at 3.31 Å), 1 Ge at 3.35 Å and 8 Sr (2 at 3.72, 4 at 4.06 and 2 at 4.09 Å)", "Sr2": "5 Si (4 at 3.27 and 1 at 3.37 Å), 2 Ge at 3.36 Å and 8 Sr (2 at 3.74, 4 at 4.05 and 2 at 4.09 Å)", "Sr3": "7 Si (4 at 3.27, 2 at 3.32 and 1 at 3.35 Å) and 8 Sr (2 at 3.72, 4 at 4.05 and 2 at 4.09 Å)", "Sr4": "4 Ge at 3.26 Å, 3 Si (2 at 3.35 and 1 at 3.38 Å) and 8 Sr (2 at 3.74, 4 at 4.06 and 2 at 4.09 Å)", "Ge": "2 Si at 2.55 Å (107° apart) and 7 Sr (4 at 3.26, 1 at 3.35 and 2 at 3.36 Å)", "Si1 and Si3": "2 Si at 2.50 Å (110° apart) and 7 Sr at 3.27 to 3.38 Å", "Si2": "2 Ge at 2.55 Å (107° apart) and 7 Sr (4 at 3.27 and 3 at 3.35 Å)"}, "lowest_mixture_of_other_formulas": [{"formula": "SrSi", "space_group": "Cmcm", "share_of_atoms": 0.75, "formation_energy_eV_per_atom": -0.547, "structure_is_from": "the Materials Project"}, {"formula": "SrGe", "space_group": "Cmcm", "share_of_atoms": 0.25, "formation_energy_eV_per_atom": -0.721, "structure_is_from": "the Materials Project"}], "energy_above_that_mixture_meV_per_atom": 4}, "notes_on_the_results": {"notes": ["The formation energy is relative to fcc Sr (ferromagnetic in r²SCAN, unlike the real metal; the moments lower it by about 8 meV per atom), diamond Ge and diamond Si.", "The relaxed crystal is itself among the listed phases, one built by analogy with a form of Tb₄GeSi₃.", "No moments survive from a start with parallel spins.", "It has no gap, as the valence and conduction bands overlap, by at least 0.69 eV."]}, "run_times": {"relaxation_and_ground_state": ["The learned potential PET-MAD, first guess at the structure, which DFT may not use (8 atoms): 11 s on 4 vCPUs (Intel Xeon).", "r²SCAN single point, 4 runs (8 atoms): from 17 s (168 k-points, light settings) to 24 s (168 k-points, spin-polarised, light settings) on 4 vCPUs (AMD EPYC), summing to 87 s.", "r²SCAN relaxation (8 atoms, 168 k-points, 5 steps): 12 s on 16 vCPUs (AMD EPYC).", "r²SCAN single point with band energies, 2 runs (8 atoms, 210 k-points): 14 s (bands at 197 k-points) and 28 s (bands at 578 k-points) on 16 vCPUs (AMD EPYC).", "r²SCAN single point with band energies, 2 runs (8 atoms, 210 k-points): 17 s (bands at 13 k-points) and 19 s (bands at 7 k-points) on 4 vCPUs (AMD EPYC).", "Together these used 23 vCPU-minutes."]}}